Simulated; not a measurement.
{"formula": "Tl3Bi2PuTe6", "space_group": "C2/m", "property": "a calculation that gave no result", "of": {"calculation": "a fit to the energies of spin orders", "settings": {"transition": "Néel"}}, "method": {"name": "a fit to the energies of spin orders, for the crystal as relaxed in r²SCAN+rVV10", "program": "The DFT code for the ground state"}, "notes": ["The remaining notes are on the crystal's structure and ground state.", "A partly filled 5f shell has several states in r²SCAN, and a calculation can end in one that is up to 0.1 eV per atom above the lowest, with another gap and another ranking of the magnetic orders.", "The ground state's band edges weren't searched for again with spin–orbit coupling, so its gap with that may be too wide. The ground state's two gaps alone don't show whether spin–orbit coupling has inverted the bands.", "With moments on an open 5f shell, the gap in r²SCAN+rVV10 was typically one to two thirds of HSE06's in our tests, both without spin–orbit coupling, which may narrow them.", "With spin–orbit coupling a gap in r²SCAN+rVV10 is usually too narrow, unless the bands are inverted, so it needn't be nearer the real one than the gap without.", "r²SCAN+rVV10 can choose the wrong magnetic order, or give one to a crystal that really has none."], "caution": "The crystal's structure or ground state is in some doubt; see the notes after the results.", "structure": {"cell": {"a": 7.848, "b": 13.577, "c": 8.322, "beta": 108.19}, "sites": [["Tl", "2a", 0, 0, 0], ["Tl", "4g", 0, 0.3339, 0], ["Bi", "4h", 0, 0.1662, 0.5], ["Pu", "2d", 0, 0.5, 0.5], ["Te", "4i", 0.2399, 0, 0.7212], ["Te", "8j", 0.2415, 0.333, 0.724]], "relaxed_in": "r²SCAN+rVV10", "starting_structure": "a calculated one from the Alexandria database"}, "ground_state": {"method": "r²SCAN+rVV10", "program": "dft", "energy_above_hull_meV_per_atom": 7, "magnetic_order": "antiferromagnetic"}, "notes_on_the_results": {"notes": ["The script that sets up and analyses its runs stopped with an error, which tells nothing about the crystal or the program.", "The remaining notes are on the crystal's structure and ground state.", "The ground state's moments on plutonium are the spins alone, without the orbital moments that spin–orbit coupling brings. The real moments on plutonium, and their order, may be quite different, or they may vanish.", "In its magnetic order, a distortion shifts atoms by up to 0.01 Å, which is averaged out in the structure that is given."]}, "run_times": {"this_calculation": ["r²SCAN+rVV10 single point, 9 runs (24 atoms, spin-polarised): from 2.0 min (30 k-points) to 25 min (24 k-points) on 16 vCPUs (Intel Xeon), summing to 61 min.", "r²SCAN+rVV10 single point (24 atoms, 32 k-points, spin-polarised): 13 min on 32 vCPUs (Intel Xeon).", "UppASD, classical Heisenberg Monte Carlo temperature scan with the model's ground state, unfinished (2 spins and 4 couplings per cell, supercells of some thousands of spins): 45 s on 16 vCPUs (AMD EPYC).", "Together these used 24 vCPU-hours."]}}